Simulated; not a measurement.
{"material": "amorphous Ge₀.₅Si₀.₅O₁.₂₂N₀.₅₂ on 4H-SiC", "family": "amorphous insulators on GaN and silicon carbide", "design": {"channel": "4H-SiC", "host": "Si", "guest": "Ge", "share": 0.5, "nitrogen": 0.3}, "what": "one periodic stack of amorphous Ge₀.₅Si₀.₅O₁.₂₂N₀.₅₂ and 4H-SiC(0001), with two interfaces", "formula": "C120Ge20H24N24O56Si140", "method": "Quenched from the melt with the learned potential PET-MAD, and partly relaxed in r²SCAN with the channel's inner planes held. The barriers use this stack's line-up, HSE06 edges for the channel, and dielectric-dependent PBE0 edges for the vibrating glass. The channel is two mirrored halves, whose backs are capped with hydrogen and face each other across a gap.", "check_against_measurements": {"summary": "Barriers for holes were compared with 18 photoemission values from three groups, mostly of simple oxides on GaN. A change of insulator within one group's values was 0.63 eV off, against 1.03 eV for predicting no change, but among the metal oxides alone it was hardly better than predicting no change. Barriers for electrons failed the same check (1.6 eV off, no better than no change), and oxynitrides, the interface's own dipole and the other properties are unchecked.", "properties": {"barrier for holes": {"bar": "missed, with an error in a change of 0.63 eV, where 0.5 was allowed and predicting no change gives 1.03", "least_change_taken_as_resolved": "0.65 eV"}}, "failed": {"barrier for electrons": "an error in a change of 1.63 eV, against a bar of 0.50 and 1.60 for predicting no change"}}, "known_limit": "Against 12 measured cases on GaN and SiC, ten of this method's conduction edges were within about 0.8 eV, as often high as low. MgO's was about 3 eV too low, and that of an oxide of Al and Ti 1.5 eV too high. So a change in the barrier for electrons between insulators was no better than predicting none.", "caveats": ["By our own rule, a cell is partly crystallised if its cations' strongest Bragg peak is over half a perfect crystal's. Glassy ones have 0.15 to 0.4 of it, and some lie between.", "The hybrid's gaps of these glasses can miss those of real films by about 2 eV either way. Silica's is 9.9 eV against a measured 8.9 (Afanas'ev and Stesmans, 2000), and MgO's barriers on GaN are 2.3 eV for holes and 0.1 for electrons, against a measured 1.2 and 2.8 (Supardan and colleagues, 2019)."], "against_photoemission": "This very pair wasn't compared. In the check's SiO₂ on 4H-SiC, the insulator's conduction edge over the channel's valence edge is 0.13 eV above one group's measured value, and the barrier for holes is 0.88 eV above one group's measured value. Nitrogen moves the valence edge, and this design may miss by another amount.", "quench_ps": 13.8, "partly_crystallised": false, "strongest_bragg_peak_of_the_cations": 0.192, "barriers_ev": {"electrons": 0.833, "holes": 1.438}, "r2scan_gap_at_one_k_point_ev": 0.036, "largest_force_left_ev_angstrom": 0.1, "structure_from_learned_potential": {"lattice_angstrom": [[9.228, 5.328, 0.0], [-9.228, 5.328, 0.0], [0.0, 0.0, 44.643]], "sites_fractional": [["Si", 0.9966, 0.501, 0.6138], ["Si", 0.1661, 0.832, 0.6134], ["Si", 0.9897, 0.9906, 0.6172], ["Si", 0.1656, 0.3327, 0.6121], ["Si", 0.3268, 0.6589, 0.6178], ["Si", 0.3281, 0.1664, 0.6141], ["Si", 0.4997, 0.4977, 0.6151], ["Si", 0.6601, 0.8307, 0.6126], ["Si", 0.5099, 0.0089, 0.6171], ["Si", 0.6631, 0.3332, 0.6124], ["Si", 0.8295, 0.666, 0.6122], ["Si", 0.8403, 0.1746, 0.6129], ["C", 0.1653, 0.6648, 0.6002], ["C", 0.3368, 0.0017, 0.6017], ["C", 0.1577, 0.1592, 0.5999], ["C", 0.335, 0.5007, 0.6003], ["C", 0.4931, 0.8337, 0.602], ["C", 0.4963, 0.3322, 0.5994], ["C", 0.6624, 0.665, 0.5988], ["C", 0.83, 0.9999, 0.6006], ["C", 0.6697, 0.1697, 0.5994], ["C", 0.83, 0.4995, 0.5992], ["C", 0.9981, 0.8322, 0.5999], ["C", 0.0017, 0.3386, 0.5983], ["Si", 0.1669, 0.6659, 0.558], ["Si", 0.3347, 0.0003, 0.5584], ["Si", 0.1643, 0.1644, 0.5579], ["Si", 0.3343, 0.5009, 0.558], ["Si", 0.4976, 0.8333, 0.5586], ["Si", 0.4989, 0.3334, 0.5574], ["Si", 0.6652, 0.6659, 0.5572], ["Si", 0.8336, 0.0003, 0.558], ["Si", 0.6668, 0.1666, 0.5574], ["Si", 0.8329, 0.4999, 0.5572], ["Si", 0.9998, 0.834, 0.5577], ["Si", 0.0004, 0.3346, 0.5569], ["C", 0.1667, 0.5, 0.5435], ["C", 0.3333, 0.8333, 0.5435], ["C", 0.1667, 1.0, 0.5435], ["C", 0.3333, 0.3333, 0.5435], ["C", 0.5, 0.6667, 0.5435], ["C", 0.5, 0.1667, 0.5435], ["C", 0.6667, 0.5, 0.5435], ["C", 0.8333, 0.8333, 0.5435], ["C", 0.6667, 1.0, 0.5435], ["C", 0.8333, 0.3333, 0.5435], ["C", 0.0, 0.6667, 0.5435], ["C", 0.0, 0.1667, 0.5435], ["Si", 0.1667, 0.5, 0.5011], ["Si", 0.3333, 0.8333, 0.5011], ["Si", 0.1667, 1.0, 0.5011], ["Si", 0.3333, 0.3333, 0.5011], ["Si", 0.5, 0.6667, 0.5011], ["Si", 0.5, 0.1667, 0.5011], ["Si", 0.6667, 0.5, 0.5011], ["Si", 0.8333, 0.8333, 0.5011], ["Si", 0.6667, 1.0, 0.5011], ["Si", 0.8333, 0.3333, 0.5011], ["Si", 0.0, 0.6667, 0.5011], ["Si", 0.0, 0.1667, 0.5011], ["C", 0.1667, 0.6667, 0.4869], ["C", 0.3333, 0.0, 0.4869], ["C", 0.1667, 0.1667, 0.4869], ["C", 0.3333, 0.5, 0.4869], ["C", 0.5, 0.8333, 0.4869], ["C", 0.5, 0.3333, 0.4869], ["C", 0.6667, 0.6667, 0.4869], ["C", 0.8333, 0.0, 0.4869], ["C", 0.6667, 0.1667, 0.4869], ["C", 0.8333, 0.5, 0.4869], ["C", 0.0, 0.8333, 0.4869], ["C", 0.0, 0.3333, 0.4869], ["Si", 0.1667, 0.6667, 0.4446], ["Si", 0.3333, 0.0, 0.4446], ["Si", 0.1667, 0.1667, 0.4446], ["Si", 0.3333, 0.5, 0.4446], ["Si", 0.5, 0.8333, 0.4446], ["Si", 0.5, 0.3333, 0.4446], ["Si", 0.6667, 0.6667, 0.4446], ["Si", 0.8333, 0.0, 0.4446], ["Si", 0.6667, 0.1667, 0.4446], ["Si", 0.8333, 0.5, 0.4446], ["Si", 0.0, 0.8333, 0.4446], ["Si", 0.0, 0.3333, 0.4446], ["C", 1.0, 0.5, 0.4307], ["C", 0.1667, 0.8333, 0.4307], ["C", 0.0, 0.0, 0.4307], ["C", 0.1667, 0.3333, 0.4307], ["C", 0.3333, 0.6667, 0.4307], ["C", 0.3333, 0.1667, 0.4307], ["C", 0.5, 0.5, 0.4307], ["C", 0.6667, 0.8333, 0.4307], ["C", 0.5, 1.0, 0.4307], ["C", 0.6667, 0.3333, 0.4307], ["C", 0.8333, 0.6667, 0.4307], ["C", 0.8333, 0.1667, 0.4307], ["Si", 1.0, 0.5, 0.3883], ["Si", 0.1667, 0.8333, 0.3883], ["Si", 0.0, 0.0, 0.3883], ["Si", 0.1667, 0.3333, 0.3883], ["Si", 0.3333, 0.6667, 0.3883], ["Si", 0.3333, 0.1667, 0.3883], ["Si", 0.5, 0.5, 0.3883], ["Si", 0.6667, 0.8333, 0.3883], ["Si", 0.5, 1.0, 0.3883], ["Si", 0.6667, 0.3333, 0.3883], ["Si", 0.8333, 0.6667, 0.3883], ["Si", 0.8333, 0.1667, 0.3883], ["C", 0.1667, 0.6667, 0.3741], ["C", 0.3333, 0.0, 0.3741], ["C", 0.1667, 0.1667, 0.3741], ["C", 0.3333, 0.5, 0.3741], ["C", 0.5, 0.8333, 0.3741], ["C", 0.5, 0.3333, 0.3741], ["C", 0.6667, 0.6667, 0.3741], ["C", 0.8333, 0.0, 0.3741], ["C", 0.6667, 0.1667, 0.3741], ["C", 0.8333, 0.5, 0.3741], ["C", 0.0, 0.8333, 0.3741], ["C", 0.0, 0.3333, 0.3741], ["H", 0.1667, 0.6667, 0.3502], ["H", 0.3333, 0.0, 0.3502], ["H", 0.1667, 0.1667, 0.3502], ["H", 0.3333, 0.5, 0.3502], ["H", 0.5, 0.8333, 0.3502], ["H", 0.5, 0.3333, 0.3502], ["H", 0.6667, 0.6667, 0.3502], ["H", 0.8333, 0.0, 0.3502], ["H", 0.6667, 0.1667, 0.3502], ["H", 0.8333, 0.5, 0.3502], ["H", 0.0, 0.8333, 0.3502], ["H", 0.0, 0.3333, 0.3502], ["Si", 0.0065, 0.5032, 0.0008], ["Si", 0.1714, 0.8373, 0.0019], ["Si", 0.9995, 0.0007, 0.9967], ["Si", 0.172, 0.3358, 0.0006], ["Si", 0.3383, 0.6693, 0.0024], ["Si", 0.3346, 0.17, 0.0011], ["Si", 0.5062, 0.5057, 0.9985], ["Si", 0.6699, 0.8413, 0.9987], ["Si", 0.5034, 0.0064, 0.0018], ["Si", 0.67, 0.335, 0.0006], ["Si", 0.8372, 0.6596, 0.9968], ["Si", 0.8423, 0.176, 0.9979], ["C", 0.1702, 0.6696, 0.0157], ["C", 0.3358, 0.0049, 0.016], ["C", 0.1654, 0.1657, 0.0139], ["C", 0.3396, 0.5024, 0.0146], ["C", 0.504, 0.8379, 0.0147], ["C", 0.5025, 0.3377, 0.014], ["C", 0.6734, 0.6717, 0.0119], ["C", 0.8374, 0.0046, 0.0128], ["C", 0.6719, 0.1697, 0.0144], ["C", 0.838, 0.4999, 0.0145], ["C", 0.9994, 0.8332, 0.0122], ["C", 0.0082, 0.3393, 0.0146], ["Si", 0.1668, 0.6668, 0.0571], ["Si", 0.3336, 0.001, 0.0572], ["Si", 0.1655, 0.1657, 0.0561], ["Si", 0.3346, 0.5, 0.0565], ["Si", 0.5012, 0.8344, 0.0566], ["Si", 0.5003, 0.3343, 0.0562], ["Si", 0.6683, 0.6677, 0.0551], ["Si", 0.8343, 0.0009, 0.0554], ["Si", 0.668, 0.1673, 0.0562], ["Si", 0.8342, 0.5002, 0.0563], ["Si", 0.9988, 0.8333, 0.0553], ["Si", 0.001, 0.3341, 0.0563], ["C", 0.1667, 0.5, 0.0704], ["C", 0.3333, 0.8333, 0.0704], ["C", 0.1667, 1.0, 0.0704], ["C", 0.3333, 0.3333, 0.0704], ["C", 0.5, 0.6667, 0.0704], ["C", 0.5, 0.1667, 0.0704], ["C", 0.6667, 0.5, 0.0704], ["C", 0.8333, 0.8333, 0.0704], ["C", 0.6667, 1.0, 0.0704], ["C", 0.8333, 0.3333, 0.0704], ["C", 0.0, 0.6667, 0.0704], ["C", 0.0, 0.1667, 0.0704], ["Si", 0.1667, 0.5, 0.1128], ["Si", 0.3333, 0.8333, 0.1128], ["Si", 0.1667, 1.0, 0.1128], ["Si", 0.3333, 0.3333, 0.1128], ["Si", 0.5, 0.6667, 0.1128], ["Si", 0.5, 0.1667, 0.1128], ["Si", 0.6667, 0.5, 0.1128], ["Si", 0.8333, 0.8333, 0.1128], ["Si", 0.6667, 1.0, 0.1128], ["Si", 0.8333, 0.3333, 0.1128], ["Si", 0.0, 0.6667, 0.1128], ["Si", 0.0, 0.1667, 0.1128], ["C", 0.1667, 0.6667, 0.1269], ["C", 0.3333, 0.0, 0.1269], ["C", 0.1667, 0.1667, 0.1269], ["C", 0.3333, 0.5, 0.1269], ["C", 0.5, 0.8333, 0.1269], ["C", 0.5, 0.3333, 0.1269], ["C", 0.6667, 0.6667, 0.1269], ["C", 0.8333, 0.0, 0.1269], ["C", 0.6667, 0.1667, 0.1269], ["C", 0.8333, 0.5, 0.1269], ["C", 0.0, 0.8333, 0.1269], ["C", 0.0, 0.3333, 0.1269], ["Si", 0.1667, 0.6667, 0.1692], ["Si", 0.3333, 0.0, 0.1692], ["Si", 0.1667, 0.1667, 0.1692], ["Si", 0.3333, 0.5, 0.1692], ["Si", 0.5, 0.8333, 0.1692], ["Si", 0.5, 0.3333, 0.1692], ["Si", 0.6667, 0.6667, 0.1692], ["Si", 0.8333, 0.0, 0.1692], ["Si", 0.6667, 0.1667, 0.1692], ["Si", 0.8333, 0.5, 0.1692], ["Si", 0.0, 0.8333, 0.1692], ["Si", 0.0, 0.3333, 0.1692], ["C", 1.0, 0.5, 0.1832], ["C", 0.1667, 0.8333, 0.1832], ["C", 0.0, 0.0, 0.1832], ["C", 0.1667, 0.3333, 0.1832], ["C", 0.3333, 0.6667, 0.1832], ["C", 0.3333, 0.1667, 0.1832], ["C", 0.5, 0.5, 0.1832], ["C", 0.6667, 0.8333, 0.1832], ["C", 0.5, 1.0, 0.1832], ["C", 0.6667, 0.3333, 0.1832], ["C", 0.8333, 0.6667, 0.1832], ["C", 0.8333, 0.1667, 0.1832], ["Si", 1.0, 0.5, 0.2256], ["Si", 0.1667, 0.8333, 0.2256], ["Si", 0.0, 0.0, 0.2256], ["Si", 0.1667, 0.3333, 0.2256], ["Si", 0.3333, 0.6667, 0.2256], ["Si", 0.3333, 0.1667, 0.2256], ["Si", 0.5, 0.5, 0.2256], ["Si", 0.6667, 0.8333, 0.2256], ["Si", 0.5, 1.0, 0.2256], ["Si", 0.6667, 0.3333, 0.2256], ["Si", 0.8333, 0.6667, 0.2256], ["Si", 0.8333, 0.1667, 0.2256], ["C", 0.1667, 0.6667, 0.2397], ["C", 0.3333, 0.0, 0.2397], ["C", 0.1667, 0.1667, 0.2397], ["C", 0.3333, 0.5, 0.2397], ["C", 0.5, 0.8333, 0.2397], ["C", 0.5, 0.3333, 0.2397], ["C", 0.6667, 0.6667, 0.2397], ["C", 0.8333, 0.0, 0.2397], ["C", 0.6667, 0.1667, 0.2397], ["C", 0.8333, 0.5, 0.2397], ["C", 0.0, 0.8333, 0.2397], ["C", 0.0, 0.3333, 0.2397], ["H", 0.1667, 0.6667, 0.2637], ["H", 0.3333, 0.0, 0.2637], ["H", 0.1667, 0.1667, 0.2637], ["H", 0.3333, 0.5, 0.2637], ["H", 0.5, 0.8333, 0.2637], ["H", 0.5, 0.3333, 0.2637], ["H", 0.6667, 0.6667, 0.2637], ["H", 0.8333, 0.0, 0.2637], ["H", 0.6667, 0.1667, 0.2637], ["H", 0.8333, 0.5, 0.2637], ["H", 0.0, 0.8333, 0.2637], ["H", 0.0, 0.3333, 0.2637], ["O", 0.7702, 0.5791, 0.7538], ["Ge", 0.8849, 0.9283, 0.6985], ["N", 0.5094, 0.2329, 0.7003], ["Ge", 0.0729, 0.5311, 0.8915], ["N", 0.9511, 0.8878, 0.7352], ["O", 0.067, 0.3889, 0.6946], ["O", 0.1803, 0.5722, 0.763], ["N", 0.1267, 0.5823, 0.8526], ["O", 0.7792, 0.0139, 0.6985], ["O", 0.2812, 0.3497, 0.8503], ["N", 0.3071, 0.6278, 0.656], ["N", 0.2289, 0.6836, 0.9109], ["O", 0.8467, 0.3826, 0.8496], ["O", 0.3451, 0.9842, 0.9161], ["Si", 0.7888, 0.4807, 0.7793], ["O", 0.7678, 0.6452, 0.8597], ["O", 0.635, 0.8756, 0.817], ["Si", 0.2362, 0.4516, 0.6791], ["N", 0.5257, 0.5059, 0.6552], ["Ge", 0.304, 0.1164, 0.7921], ["O", 0.8385, 0.6296, 0.9608], ["O", 0.2015, 0.7101, 0.7012], ["O", 0.0383, 0.3546, 0.8045], ["O", 0.5265, 0.8926, 0.9128], ["O", 0.9305, 0.849, 0.9082], ["Si", 0.7952, 0.0042, 0.8301], ["Ge", 0.26, 0.2589, 0.9402], ["O", 0.3367, 0.5659, 0.707], ["N", 0.0647, 0.825, 0.8514], ["Si", 0.3448, 0.7061, 0.6916], ["O", 0.9956, 0.9976, 0.9597], ["O", 0.4869, 0.0184, 0.9657], ["Ge", 0.1475, 0.1632, 0.667], ["O", 0.5099, 0.5121, 0.9619], ["O", 0.2363, 0.7708, 0.804], ["N", 0.3203, 0.1774, 0.6519], ["Si", 0.6561, 0.8721, 0.9263], ["O", 0.9412, 0.5915, 0.9023], ["N", 0.6501, 0.8089, 0.6503], ["Ge", 0.6969, 0.2093, 0.8478], ["O", 0.6043, 0.7035, 0.9159], ["O", 0.6271, 0.01, 0.7613], ["O", 0.2224, 0.9687, 0.7103], ["O", 0.8137, 0.6679, 0.6485], ["O", 0.6969, 0.4675, 0.8095], ["O", 0.487, 0.8513, 0.7015], ["Si", 0.1251, 0.674, 0.7776], ["Ge", 0.3728, 0.1143, 0.7276], ["Ge", 0.2865, 0.251, 0.8819], ["O", 0.5387, 0.5619, 0.8289], ["N", 0.8339, 0.7573, 0.8031], ["Ge", 0.3779, 0.0833, 0.8627], ["O", 0.1273, 0.3121, 0.7522], ["O", 0.7779, 0.2789, 0.6926], ["O", 0.7293, 0.7345, 0.6978], ["O", 0.8673, 0.2046, 0.6489], ["O", 0.6744, 0.8001, 0.7603], ["O", 0.3261, 0.0401, 0.8251], ["Ge", 0.9919, 0.466, 0.8248], ["O", 0.1613, 0.8217, 0.6496], ["Si", 0.9276, 0.3393, 0.6731], ["N", 0.3801, 0.3899, 0.9121], ["Si", 0.3833, 0.4218, 0.8205], ["Si", 0.9713, 0.0063, 0.9225], ["N", 0.8232, 0.033, 0.9168], ["Si", 0.6767, 0.6726, 0.6648], ["O", 0.5639, 0.2019, 0.8708], ["N", 0.1956, 0.8445, 0.9638], ["N", 0.9793, 0.4983, 0.6528], ["O", 0.0263, 0.5271, 0.9636], ["O", 0.3321, 0.6661, 0.9661], ["N", 0.2881, 0.326, 0.6967], ["Si", 0.7093, 0.6114, 0.8254], ["Ge", 0.9266, 0.7303, 0.8809], ["N", 0.872, 0.2098, 0.9623], ["Si", 0.6216, 0.2075, 0.6756], ["Ge", 0.7773, 0.4611, 0.9361], ["Si", 0.1641, 0.4276, 0.7786], ["O", 0.9752, 0.7152, 0.6986], ["N", 0.9894, 0.99, 0.6565], ["Ge", 0.815, 0.7598, 0.7613], ["O", 0.1113, 0.0162, 0.7942], ["N", 0.9616, 0.5607, 0.7939], ["Ge", 0.4405, 0.3304, 0.6758], ["O", 0.8494, 0.0562, 0.795], ["O", 0.6165, 0.1463, 0.8135], ["Si", 0.1807, 0.2421, 0.7274], ["N", 0.3246, 0.1541, 0.9625], ["O", 0.7332, 0.3228, 0.7644], ["N", 0.4166, 0.0822, 0.765], ["N", 0.1662, 0.3293, 0.6494], ["Si", 0.6892, 0.9286, 0.7817], ["O", 0.9166, 0.9748, 0.8456], ["O", 0.1883, 0.3362, 0.9644], ["Si", 0.5422, 0.5334, 0.9253], ["Ge", 0.207, 0.7787, 0.8423], ["Si", 0.3398, 0.0081, 0.9515], ["Ge", 0.6279, 0.932, 0.6754], ["Si", 0.8717, 0.2301, 0.9258], ["O", 0.3127, 0.4819, 0.7967], ["Ge", 0.071, 0.6708, 0.6731], ["O", 0.053, 0.1211, 0.7056], ["O", 0.2738, 0.1881, 0.7466], ["O", 0.777, 0.3094, 0.9173], ["Si", 0.3691, 0.8545, 0.9008], ["O", 0.6465, 0.3242, 0.6491], ["O", 0.3992, 0.2984, 0.8028], ["Ge", 0.6024, 0.1479, 0.7752], ["O", 0.6589, 0.8564, 0.9628], ["O", 0.7738, 0.1014, 0.8552], ["N", 0.3615, 0.8965, 0.8649], ["O", 0.025, 0.3586, 0.9068], ["Ge", 0.1884, 0.6802, 0.95], ["N", 0.1362, 0.1455, 0.9104], ["O", 0.6638, 0.496, 0.9142], ["N", 0.5627, 0.0433, 0.6561], ["Ge", 0.9951, 0.8977, 0.8221], ["O", 0.1102, 0.7782, 0.7543], ["O", 0.6656, 0.3421, 0.9649], ["Si", 0.0728, 0.8348, 0.7241]]}, "structure_after_r2scan": {"lattice_angstrom": [[9.228, 5.328, 0.0], [-9.228, 5.328, 0.0], [0.0, 0.0, 44.643]], "sites_fractional": [["Si", 0.995, 0.4995, 0.6137], ["Si", 0.1652, 0.8303, 0.6134], ["Si", 0.989, 0.9888, 0.6169], ["Si", 0.1658, 0.3317, 0.6118], ["Si", 0.3263, 0.6578, 0.6175], ["Si", 0.3281, 0.1655, 0.6137], ["Si", 0.4997, 0.4968, 0.6149], ["Si", 0.6599, 0.8293, 0.6126], ["Si", 0.5097, 0.0071, 0.6168], ["Si", 0.6619, 0.3311, 0.6122], ["Si", 0.8288, 0.6648, 0.612], ["Si", 0.8398, 0.1729, 0.6128], ["C", 0.1645, 0.6635, 0.6001], ["C", 0.3358, 0.0, 0.6018], ["C", 0.1573, 0.1581, 0.5997], ["C", 0.3347, 0.4996, 0.6002], ["C", 0.4928, 0.8321, 0.6019], ["C", 0.4959, 0.331, 0.5993], ["C", 0.6622, 0.6641, 0.5987], ["C", 0.8293, 0.9986, 0.6006], ["C", 0.6694, 0.1685, 0.5994], ["C", 0.8286, 0.4979, 0.5993], ["C", 0.9978, 0.8307, 0.5998], ["C", 0.0013, 0.3373, 0.5983], ["Si", 0.1666, 0.6657, 0.5579], ["Si", 0.3346, 0.0001, 0.5583], ["Si", 0.1642, 0.164, 0.5577], ["Si", 0.3343, 0.5008, 0.5579], ["Si", 0.4976, 0.8332, 0.5585], ["Si", 0.499, 0.3334, 0.5573], ["Si", 0.6652, 0.6657, 0.557], ["Si", 0.8334, 0.0001, 0.5579], ["Si", 0.667, 0.1666, 0.5574], ["Si", 0.8327, 0.4996, 0.5572], ["Si", 0.9998, 0.8336, 0.5576], ["Si", 0.0005, 0.3346, 0.5568], ["C", 0.1667, 0.5, 0.5435], ["C", 0.3333, 0.8333, 0.5435], ["C", 0.1667, 1.0, 0.5435], ["C", 0.3333, 0.3333, 0.5435], ["C", 0.5, 0.6667, 0.5435], ["C", 0.5, 0.1667, 0.5435], ["C", 0.6667, 0.5, 0.5435], ["C", 0.8333, 0.8333, 0.5435], ["C", 0.6667, 1.0, 0.5435], ["C", 0.8333, 0.3333, 0.5435], ["C", 0.0, 0.6667, 0.5435], ["C", 0.0, 0.1667, 0.5435], ["Si", 0.1667, 0.5, 0.5011], ["Si", 0.3333, 0.8333, 0.5011], ["Si", 0.1667, 1.0, 0.5011], ["Si", 0.3333, 0.3333, 0.5011], ["Si", 0.5, 0.6667, 0.5011], ["Si", 0.5, 0.1667, 0.5011], ["Si", 0.6667, 0.5, 0.5011], ["Si", 0.8333, 0.8333, 0.5011], ["Si", 0.6667, 1.0, 0.5011], ["Si", 0.8333, 0.3333, 0.5011], ["Si", 0.0, 0.6667, 0.5011], ["Si", 0.0, 0.1667, 0.5011], ["C", 0.1667, 0.6667, 0.4869], ["C", 0.3333, 0.0, 0.4869], ["C", 0.1667, 0.1667, 0.4869], ["C", 0.3333, 0.5, 0.4869], ["C", 0.5, 0.8333, 0.4869], ["C", 0.5, 0.3333, 0.4869], ["C", 0.6667, 0.6667, 0.4869], ["C", 0.8333, 0.0, 0.4869], ["C", 0.6667, 0.1667, 0.4869], ["C", 0.8333, 0.5, 0.4869], ["C", 0.0, 0.8333, 0.4869], ["C", 0.0, 0.3333, 0.4869], ["Si", 0.1667, 0.6667, 0.4446], ["Si", 0.3333, 0.0, 0.4446], ["Si", 0.1667, 0.1667, 0.4446], ["Si", 0.3333, 0.5, 0.4446], ["Si", 0.5, 0.8333, 0.4446], ["Si", 0.5, 0.3333, 0.4446], ["Si", 0.6667, 0.6667, 0.4446], ["Si", 0.8333, 0.0, 0.4446], ["Si", 0.6667, 0.1667, 0.4446], ["Si", 0.8333, 0.5, 0.4446], ["Si", 0.0, 0.8333, 0.4446], ["Si", 0.0, 0.3333, 0.4446], ["C", 1.0, 0.5, 0.4307], ["C", 0.1667, 0.8333, 0.4307], ["C", 0.0, 0.0, 0.4307], ["C", 0.1667, 0.3333, 0.4307], ["C", 0.3333, 0.6667, 0.4307], ["C", 0.3333, 0.1667, 0.4307], ["C", 0.5, 0.5, 0.4307], ["C", 0.6667, 0.8333, 0.4307], ["C", 0.5, 1.0, 0.4307], ["C", 0.6667, 0.3333, 0.4307], ["C", 0.8333, 0.6667, 0.4307], ["C", 0.8333, 0.1667, 0.4307], ["Si", 1.0, 0.5, 0.3883], ["Si", 0.1667, 0.8333, 0.3883], ["Si", 0.0, 0.0, 0.3883], ["Si", 0.1667, 0.3333, 0.3883], ["Si", 0.3333, 0.6667, 0.3883], ["Si", 0.3333, 0.1667, 0.3883], ["Si", 0.5, 0.5, 0.3883], ["Si", 0.6667, 0.8333, 0.3883], ["Si", 0.5, 1.0, 0.3883], ["Si", 0.6667, 0.3333, 0.3883], ["Si", 0.8333, 0.6667, 0.3883], ["Si", 0.8333, 0.1667, 0.3883], ["C", 0.1667, 0.6667, 0.3741], ["C", 0.3333, 0.0, 0.3741], ["C", 0.1667, 0.1667, 0.3741], ["C", 0.3333, 0.5, 0.3741], ["C", 0.5, 0.8333, 0.3741], ["C", 0.5, 0.3333, 0.3741], ["C", 0.6667, 0.6667, 0.3741], ["C", 0.8333, 0.0, 0.3741], ["C", 0.6667, 0.1667, 0.3741], ["C", 0.8333, 0.5, 0.3741], ["C", 0.0, 0.8333, 0.3741], ["C", 0.0, 0.3333, 0.3741], ["H", 0.1667, 0.6667, 0.3502], ["H", 0.3333, 0.0, 0.3502], ["H", 0.1667, 0.1667, 0.3502], ["H", 0.3333, 0.5, 0.3502], ["H", 0.5, 0.8333, 0.3502], ["H", 0.5, 0.3333, 0.3502], ["H", 0.6667, 0.6667, 0.3502], ["H", 0.8333, 0.0, 0.3502], ["H", 0.6667, 0.1667, 0.3502], ["H", 0.8333, 0.5, 0.3502], ["H", 0.0, 0.8333, 0.3502], ["H", 0.0, 0.3333, 0.3502], ["Si", 0.0045, 0.5024, 0.0009], ["Si", 0.17, 0.8349, 0.0019], ["Si", 0.9997, 0.9977, 0.9973], ["Si", 0.1725, 0.334, 0.0004], ["Si", 0.3371, 0.6667, 0.0024], ["Si", 0.3342, 0.1675, 0.0012], ["Si", 0.5047, 0.5032, 0.9988], ["Si", 0.6671, 0.8368, 0.9994], ["Si", 0.5014, 0.0031, 0.0016], ["Si", 0.6689, 0.334, 0.0009], ["Si", 0.8364, 0.6591, 0.9972], ["Si", 0.8386, 0.1691, 0.9984], ["C", 0.169, 0.6674, 0.0154], ["C", 0.335, 0.0025, 0.0158], ["C", 0.1649, 0.164, 0.0138], ["C", 0.3383, 0.5004, 0.0145], ["C", 0.5024, 0.8355, 0.0146], ["C", 0.5015, 0.3356, 0.0139], ["C", 0.672, 0.6695, 0.0119], ["C", 0.8362, 0.0009, 0.0127], ["C", 0.671, 0.1675, 0.0138], ["C", 0.8367, 0.4988, 0.0146], ["C", 0.9991, 0.8316, 0.0124], ["C", 0.0058, 0.3365, 0.0135], ["Si", 0.1665, 0.6666, 0.0571], ["Si", 0.3334, 0.0006, 0.0572], ["Si", 0.1657, 0.1655, 0.0561], ["Si", 0.3345, 0.4997, 0.0565], ["Si", 0.5006, 0.8338, 0.0567], ["Si", 0.5, 0.3339, 0.0562], ["Si", 0.668, 0.6671, 0.0554], ["Si", 0.834, 0.0003, 0.0557], ["Si", 0.6677, 0.1667, 0.0562], ["Si", 0.8341, 0.5001, 0.0564], ["Si", 0.9989, 0.8329, 0.0556], ["Si", 0.0001, 0.3332, 0.0563], ["C", 0.1667, 0.5, 0.0704], ["C", 0.3333, 0.8333, 0.0704], ["C", 0.1667, 1.0, 0.0704], ["C", 0.3333, 0.3333, 0.0704], ["C", 0.5, 0.6667, 0.0704], ["C", 0.5, 0.1667, 0.0704], ["C", 0.6667, 0.5, 0.0704], ["C", 0.8333, 0.8333, 0.0704], ["C", 0.6667, 1.0, 0.0704], ["C", 0.8333, 0.3333, 0.0704], ["C", 0.0, 0.6667, 0.0704], ["C", 0.0, 0.1667, 0.0704], ["Si", 0.1667, 0.5, 0.1128], ["Si", 0.3333, 0.8333, 0.1128], ["Si", 0.1667, 1.0, 0.1128], ["Si", 0.3333, 0.3333, 0.1128], ["Si", 0.5, 0.6667, 0.1128], ["Si", 0.5, 0.1667, 0.1128], ["Si", 0.6667, 0.5, 0.1128], ["Si", 0.8333, 0.8333, 0.1128], ["Si", 0.6667, 1.0, 0.1128], ["Si", 0.8333, 0.3333, 0.1128], ["Si", 0.0, 0.6667, 0.1128], ["Si", 0.0, 0.1667, 0.1128], ["C", 0.1667, 0.6667, 0.1269], ["C", 0.3333, 0.0, 0.1269], ["C", 0.1667, 0.1667, 0.1269], ["C", 0.3333, 0.5, 0.1269], ["C", 0.5, 0.8333, 0.1269], ["C", 0.5, 0.3333, 0.1269], ["C", 0.6667, 0.6667, 0.1269], ["C", 0.8333, 0.0, 0.1269], ["C", 0.6667, 0.1667, 0.1269], ["C", 0.8333, 0.5, 0.1269], ["C", 0.0, 0.8333, 0.1269], ["C", 0.0, 0.3333, 0.1269], ["Si", 0.1667, 0.6667, 0.1692], ["Si", 0.3333, 0.0, 0.1692], ["Si", 0.1667, 0.1667, 0.1692], ["Si", 0.3333, 0.5, 0.1692], ["Si", 0.5, 0.8333, 0.1692], ["Si", 0.5, 0.3333, 0.1692], ["Si", 0.6667, 0.6667, 0.1692], ["Si", 0.8333, 0.0, 0.1692], ["Si", 0.6667, 0.1667, 0.1692], ["Si", 0.8333, 0.5, 0.1692], ["Si", 0.0, 0.8333, 0.1692], ["Si", 0.0, 0.3333, 0.1692], ["C", 1.0, 0.5, 0.1832], ["C", 0.1667, 0.8333, 0.1832], ["C", 0.0, 0.0, 0.1832], ["C", 0.1667, 0.3333, 0.1832], ["C", 0.3333, 0.6667, 0.1832], ["C", 0.3333, 0.1667, 0.1832], ["C", 0.5, 0.5, 0.1832], ["C", 0.6667, 0.8333, 0.1832], ["C", 0.5, 1.0, 0.1832], ["C", 0.6667, 0.3333, 0.1832], ["C", 0.8333, 0.6667, 0.1832], ["C", 0.8333, 0.1667, 0.1832], ["Si", 1.0, 0.5, 0.2256], ["Si", 0.1667, 0.8333, 0.2256], ["Si", 0.0, 0.0, 0.2256], ["Si", 0.1667, 0.3333, 0.2256], ["Si", 0.3333, 0.6667, 0.2256], ["Si", 0.3333, 0.1667, 0.2256], ["Si", 0.5, 0.5, 0.2256], ["Si", 0.6667, 0.8333, 0.2256], ["Si", 0.5, 1.0, 0.2256], ["Si", 0.6667, 0.3333, 0.2256], ["Si", 0.8333, 0.6667, 0.2256], ["Si", 0.8333, 0.1667, 0.2256], ["C", 0.1667, 0.6667, 0.2397], ["C", 0.3333, 0.0, 0.2397], ["C", 0.1667, 0.1667, 0.2397], ["C", 0.3333, 0.5, 0.2397], ["C", 0.5, 0.8333, 0.2397], ["C", 0.5, 0.3333, 0.2397], ["C", 0.6667, 0.6667, 0.2397], ["C", 0.8333, 0.0, 0.2397], ["C", 0.6667, 0.1667, 0.2397], ["C", 0.8333, 0.5, 0.2397], ["C", 0.0, 0.8333, 0.2397], ["C", 0.0, 0.3333, 0.2397], ["H", 0.1667, 0.6667, 0.2637], ["H", 0.3333, 0.0, 0.2637], ["H", 0.1667, 0.1667, 0.2637], ["H", 0.3333, 0.5, 0.2637], ["H", 0.5, 0.8333, 0.2637], ["H", 0.5, 0.3333, 0.2637], ["H", 0.6667, 0.6667, 0.2637], ["H", 0.8333, 0.0, 0.2637], ["H", 0.6667, 0.1667, 0.2637], ["H", 0.8333, 0.5, 0.2637], ["H", 0.0, 0.8333, 0.2637], ["H", 0.0, 0.3333, 0.2637], ["O", 0.7645, 0.5705, 0.7538], ["Ge", 0.8829, 0.9242, 0.6987], ["N", 0.5049, 0.226, 0.6999], ["Ge", 0.0724, 0.5313, 0.8912], ["N", 0.9472, 0.8822, 0.7353], ["O", 0.0656, 0.384, 0.694], ["O", 0.1767, 0.5656, 0.7631], ["N", 0.1235, 0.5779, 0.8523], ["O", 0.7771, 0.0097, 0.6988], ["O", 0.2797, 0.3406, 0.8502], ["N", 0.3068, 0.6243, 0.6559], ["N", 0.2278, 0.6792, 0.911], ["O", 0.8448, 0.375, 0.8498], ["O", 0.3427, 0.9799, 0.916], ["Si", 0.7851, 0.4736, 0.7793], ["O", 0.7632, 0.6386, 0.8596], ["O", 0.6314, 0.8696, 0.817], ["Si", 0.2356, 0.4487, 0.6793], ["N", 0.5256, 0.5035, 0.6551], ["Ge", 0.3006, 0.1101, 0.7922], ["O", 0.84, 0.6314, 0.961], ["O", 0.1977, 0.7038, 0.701], ["O", 0.0331, 0.3475, 0.8044], ["O", 0.5257, 0.8906, 0.9125], ["O", 0.9191, 0.8464, 0.9073], ["Si", 0.7918, 0.9972, 0.83], ["Ge", 0.2601, 0.2553, 0.9405], ["O", 0.3359, 0.5628, 0.7069], ["N", 0.0609, 0.8195, 0.8514], ["Si", 0.3423, 0.7021, 0.6916], ["O", 0.9948, 0.9909, 0.9601], ["O", 0.4856, 0.0144, 0.9654], ["Ge", 0.1446, 0.1581, 0.6676], ["O", 0.5076, 0.5079, 0.9621], ["O", 0.2317, 0.7659, 0.8039], ["N", 0.3183, 0.1782, 0.6516], ["Si", 0.6479, 0.8641, 0.9274], ["O", 0.9412, 0.5916, 0.9026], ["N", 0.6483, 0.8054, 0.6503], ["Ge", 0.6942, 0.2026, 0.848], ["O", 0.599, 0.6987, 0.9162], ["O", 0.623, 0.0033, 0.7617], ["O", 0.2192, 0.9645, 0.7104], ["O", 0.8131, 0.6675, 0.6483], ["O", 0.6938, 0.4598, 0.8096], ["O", 0.4837, 0.8485, 0.7012], ["Si", 0.1213, 0.6674, 0.7775], ["Ge", 0.3702, 0.1094, 0.7278], ["Ge", 0.2874, 0.2448, 0.8821], ["O", 0.5353, 0.5549, 0.8283], ["N", 0.8308, 0.7498, 0.8029], ["Ge", 0.3766, 0.0785, 0.8629], ["O", 0.122, 0.3056, 0.7521], ["O", 0.7761, 0.2757, 0.6924], ["O", 0.7275, 0.7313, 0.6979], ["O", 0.8695, 0.2033, 0.6488], ["O", 0.6704, 0.7927, 0.7603], ["O", 0.3213, 0.0345, 0.8255], ["Ge", 0.9885, 0.4605, 0.8247], ["O", 0.1608, 0.819, 0.6496], ["Si", 0.9255, 0.3371, 0.673], ["N", 0.3802, 0.384, 0.9122], ["Si", 0.3803, 0.4141, 0.8202], ["Si", 0.974, 0.0027, 0.9235], ["N", 0.8231, 0.0364, 0.9198], ["Si", 0.6759, 0.6701, 0.6648], ["O", 0.5626, 0.1962, 0.8714], ["N", 0.1942, 0.8401, 0.9636], ["N", 0.9777, 0.4959, 0.6528], ["O", 0.0219, 0.5209, 0.9632], ["O", 0.3298, 0.662, 0.9659], ["N", 0.2864, 0.3218, 0.6967], ["Si", 0.7058, 0.6044, 0.8252], ["Ge", 0.9223, 0.7266, 0.8806], ["N", 0.8762, 0.1949, 0.961], ["Si", 0.6196, 0.2035, 0.6754], ["Ge", 0.7797, 0.4655, 0.9371], ["Si", 0.1591, 0.4203, 0.7786], ["O", 0.9727, 0.7129, 0.6985], ["N", 0.9876, 0.9873, 0.6564], ["Ge", 0.811, 0.7522, 0.7611], ["O", 0.1078, 0.0103, 0.7941], ["N", 0.9578, 0.5545, 0.7938], ["Ge", 0.4405, 0.3291, 0.676], ["O", 0.8461, 0.0487, 0.7949], ["O", 0.6096, 0.1394, 0.8142], ["Si", 0.1792, 0.2383, 0.7275], ["N", 0.3234, 0.1497, 0.9623], ["O", 0.7305, 0.315, 0.7647], ["N", 0.4138, 0.0769, 0.7651], ["N", 0.1683, 0.326, 0.6494], ["Si", 0.6855, 0.9214, 0.7817], ["O", 0.9125, 0.9674, 0.8455], ["O", 0.1879, 0.334, 0.9641], ["Si", 0.5399, 0.5285, 0.9257], ["Ge", 0.2036, 0.7741, 0.8422], ["Si", 0.3379, 0.0036, 0.9515], ["Ge", 0.6261, 0.928, 0.6754], ["Si", 0.8755, 0.2351, 0.9248], ["O", 0.3071, 0.4723, 0.7967], ["Ge", 0.0682, 0.6682, 0.6731], ["O", 0.0513, 0.1164, 0.7058], ["O", 0.2717, 0.1837, 0.7466], ["O", 0.7807, 0.3131, 0.9181], ["Si", 0.3665, 0.8504, 0.9008], ["O", 0.642, 0.319, 0.6489], ["O", 0.3982, 0.2925, 0.8024], ["Ge", 0.5988, 0.1411, 0.7758], ["O", 0.657, 0.8531, 0.9633], ["O", 0.7708, 0.094, 0.8554], ["N", 0.3581, 0.8918, 0.8649], ["O", 0.0262, 0.3573, 0.9062], ["Ge", 0.1861, 0.6754, 0.9501], ["N", 0.1351, 0.1413, 0.9107], ["O", 0.6651, 0.4963, 0.9146], ["N", 0.5642, 0.0409, 0.6558], ["Ge", 0.9913, 0.8907, 0.8218], ["O", 0.106, 0.7709, 0.7541], ["O", 0.669, 0.3411, 0.965], ["Si", 0.0695, 0.8304, 0.7243]]}, "definitions": "The barrier for holes is the channel's valence edge less the insulator's, and that for electrons is the insulator's conduction edge less the channel's. By our own rule, the glass's valence edge passes over one filled level for every 20 anions, which in oxides usually puts it 0.2 to 0.7 eV under the highest, and with nitrogen can put it further. Its conduction edge passes over up to as many empty levels that are spread over fewer than ten atoms.", "run_times": ["r²SCAN and HSE06 on the channel's crystal (8 atoms): 8 s on 16 vCPUs (Intel Xeon).", "melt, quench and vibrations of the glass with PET-MAD, 6 runs (115 atoms): 1,892 to 2,692 s each on 4 vCPUs (AMD EPYC).", "r²SCAN relaxation of the glass in the DFT code, 4 runs (115 atoms): 152 to 1,312 s each on 16 vCPUs (AMD EPYC, Intel Xeon).", "levels of the glass in the DFT code, once with HSE06 and twice with dielectric-dependent PBE0, 4 runs (115 atoms): 278 to 734 s each on 16 vCPUs (AMD EPYC, Intel Xeon).", "r²SCAN relaxation of the glass in the DFT code, with no result, 2 runs: 545 to 793 s each on 16 vCPUs (AMD EPYC, Intel Xeon).", "melt and quench of the insulator on the channel with PET-MAD, 10 runs (288 atoms): 739 to 2,581 s each on 16 vCPUs (AMD EPYC, Intel Xeon).", "r²SCAN relaxation of the stack in the DFT code, 10 runs (384 atoms): 263 to 826 s each on 16 vCPUs (AMD EPYC, Intel Xeon)."]}